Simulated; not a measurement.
{"formula": "Sr4Al6O12Se", "space_group": "I-43m", "property": "orbital make-up of the electronic states", "method": {"name": "r²SCAN, with Löwdin's projections of the states", "program": "our DFT code", "known_error": "In our tests on 61 crystals, our DFT code and VASP agreed within 0.05 eV on a centre and 1 point on a share nine times in ten, but another choice of orbitals often changes a share by 10 to 60% of itself, and typically moves a centre by 0.1 eV, or by 0.3 for an early metal's d and 0.7 for a metal's p."}, "notes": ["Our DFT code projects the states on free atoms' orbitals, made orthogonal by Löwdin's method, and our own script averages over energy, so counts and shares are approximate.", "A shell's centre is the mean energy of the middle 80% of its filled states, over all its element's atoms, and its marks are the means around their 10% and 90% points. Its count includes its share of the bonds, so a formally empty shell has one too.", "What a shell has below the lowest energy that is counted, as in the 2s bands of N, O and F, is left out, so its count can be short.", "Energies are from the valence-band top, and states are counted down to −12 eV. A shell may have gaps between its marks, so its centre is a mean and needn't be a level. Weight in a distant band can pull a mark far out, and the centre too.", "The shares of the highest filled and the lowest empty state are means over any states that are degenerate with them. Those within 0.3 eV can differ, since a flatter band nearby can outweigh that state.", "The empty d shell of Sr is projected on for the shares, and not for the counts.", "The d shell of Sr is wide enough to take in part of the neighbours' states, so its weight in the filled states can be too high.", "These states are calculated without spin–orbit coupling, which would split Se 4p.", "The remaining notes are on the crystal's structure and ground state.", "The gap in r²SCAN is typically 20 to 30% too narrow, by our tests."], "caution": "Some of these results are doubtful; see the notes after them.", "values": {"filled_shells": {"Al 3p": {"electrons_per_atom": 0.7, "centre_eV": -3.64, "lower_mark_eV": -4.8, "upper_mark_eV": -2.2}, "O 2p": {"electrons_per_atom": 5.3, "centre_eV": -2.72, "lower_mark_eV": -5.0, "upper_mark_eV": -1.4}, "Se 4p": {"electrons_per_atom": 5.4, "centre_eV": -0.04, "lower_mark_eV": -0.1, "upper_mark_eV": 0.0}}, "shares_within_0.3_eV_of_the_valence_band_top_percent": {"Se 4p": 80, "Sr 4d": 12, "O 2p": 3, "Al 3p": 1, "the rest": 5}, "shares_within_0.3_eV_of_the_conduction_band_bottom_percent": {"O 2p": 2, "Al 3p": 1, "Sr 4d": 1, "Se 4p": 1, "the rest": 95}, "shares_of_the_highest_filled_state_percent": {"Se 4p": 84, "Sr 4d": 11, "O 2p": 1, "the rest": 4}, "shares_of_the_lowest_empty_state_percent": {"Sr 4d": 1, "the rest": 99}}, "structure": {"cell": {"a": 9.319}, "sites": [["Sr", "8c", 0.1921, 0.1921, 0.1921], ["Al", "12d", 0.25, 0.5, 0], ["O", "24g", 0.1537, 0.1537, 0.453], ["Se", "2a", 0, 0, 0]], "relaxed_in": "r²SCAN", "starting_structure": "a calculated one from the Materials Project"}, "ground_state": {"method": "r²SCAN", "program": "our DFT code", "energy_above_hull_meV_per_atom": 2, "magnetic_order": "none"}, "notes_on_the_results": {"notes": ["The rest of the states lies in shells that aren't named, such as most elements' outer s, or in no orbital, as between the atoms. At the conduction-band bottom it is so large that the named shells are a poor description. Most metals' empty p shells aren't projected on, so their neighbours' counts and shares take in part of that weight."]}, "run_times": {"this_property": ["Our DFT code, r²SCAN single point with density of states, 2 runs (23 atoms, 4×4×4 k-mesh, 9×9×9 k-mesh for the density of states): 27 to 28 s each on 16 vCPUs (AMD EPYC).", "Of these, the runs added for the analysis of the shells (methods run: r²SCAN) used 7.2 vCPU-minutes.", "Of these, the runs added for the analysis of the band edges (methods run: r²SCAN) used 7.5 vCPU-minutes.", "A calculation may also rest on runs that weren't added for it."]}}